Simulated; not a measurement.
{"formula": "GeS0.375Se0.625", "space_group": "Pnma", "property": "random alloy", "of": {"alloy": "GeS1-xSex", "x": 0.625}, "method": {"name": "r²SCAN+rVV10 on a special quasirandom cell of 96 atoms, at 0 K and without the entropy of mixing; the gap is HSE06's without spin–orbit coupling, self-consistent on one k-point, plus what a dense mesh adds in the end members, and with degenerate band edges averaged", "program": "The DFT code, and icet 4.0 for the arrangement", "known_error": "In our tests on 150 semiconductors to which it gave 1 to 4 eV, HSE06 missed the measured gap by 0.3 eV on average, and was up to about 1 eV too narrow in ionic ones; in 15 alloys, mostly of tetrahedral semiconductors, its bowing was 0.2 eV off on average."}, "notes": ["A point with no name holds a band edge of an end member, and in the alloy may lie on a valley's slope.", "The gap with spin–orbit coupling is HSE06's, less the 0.02 eV that the coupling takes from the end members' gaps in r²SCAN+rVV10, in proportion.", "The distances are means over each shared site's 3 nearest atoms.", "Coordinates of k are in the reciprocal axes of the conventional cell."], "caution": "Some of these results are doubtful; see the notes after them.", "values": {"band_gap_eV": 1.47, "band_gap_with_spin_orbit_eV": 1.45, "gap_type": null, "valence_top_at": "Γ", "conduction_bottom_at": "Γ", "gaps_to_the_conduction_edge_at_other_points_eV": {"near k = (0, 0.36, 0)": 1.51, "near k = (0, 0.48, 0.09)": 1.56, "near k = (0, 0.38, 0.22)": 1.57}, "bowing_at_this_x_eV": 0.07, "end_members_gaps_in_this_structure_eV": {"GeS": 1.69, "GeSe": 1.36}, "mixing_energy_meV_per_atom": 4.1, "interaction_parameter_eV_per_shared_site": 0.035, "formation_energy_eV_per_atom": -0.234, "density_g_per_cm3": 4.89, "volume_Å3_per_atom": 22.76, "volume_above_vegards_law_percent": 0.5, "mean_nearest_neighbour_distances_Å": {"Ge–S": 2.43, "Ge–Se": 2.56}}, "structure": {"cell": {"a": 10.839, "b": 3.722, "c": 4.515}, "sites": [["Ge", "4c", 0.1248, 0.25, 0.121], [{"S": 0.375, "Se": 0.625}, "4c", 0.35, 0.25, 0.9883]], "relaxed_in": "r²SCAN+rVV10", "starting_structure": "one between the relaxed GeS and GeSe, both begun in the structure of GeS, which is a measured one from the Crystallography Open Database"}, "ground_state": {"method": "r²SCAN+rVV10", "program": "dft", "energy_above_hull_meV_per_atom": 30}, "notes_on_the_results": {"notes": ["The direct and indirect gaps are too close to tell which is the smaller.", "Among measured and predicted phases the hull is of GeSe (R-3m), GeS2 (I-42d) and Ge, and lies 26 meV per atom below the end members in this structure, from which the mixing energy is taken.", "The structure is the supercell's average, in GeS's symmetry, and the atoms lie up to 0.12 Å from its sites. A learned potential took the relaxation's first steps, and DFT finished it.", "The formation energy is relative to diamond Ge, orthorhombic S₈ and trigonal Se.", "The GeSe on the hull lies 29 meV per atom below a measured form, which is in space group Pnma (COD 1528768)."]}, "run_times": {"this_property": ["r²SCAN+rVV10 single point, 4 runs (8 atoms): from 9 s (60 k-points, spin-polarised) to 17 s (50 k-points, spin-polarised) on 4 vCPUs, summing to 53 s.", "r²SCAN+rVV10 relaxation, 3 runs (8 atoms): from 16 s (60 k-points, 9 steps) to 27 s (50 k-points, 9 steps) on 4 vCPUs, summing to 67 s.", "r²SCAN+rVV10 relaxation, 2 runs: 16 s (8 atoms, 210 k-points, 9 steps) and 5.1 min (96 atoms, 2×2×2 k-mesh, 10 steps) on 16 vCPUs (AMD EPYC).", "r²SCAN+rVV10 single point with band energies, 6 runs (8 atoms): from 5 s (60 k-points, bands at 14 k-points) to 12 s (60 k-points, bands at 84 k-points) on 4 vCPUs, summing to 49 s.", "r²SCAN+rVV10 single point with band energies (96 atoms, 1 k-point, bands at 7 k-points): 63 s on 16 vCPUs (AMD EPYC).", "The learned potential PET-MAD, first guess at the structure, which DFT may not use (8 atoms): 9 s on 4 vCPUs (AMD EPYC).", "The learned potential PET-MAD, relaxations of the shaken end members, with the choice of their supercell (96 atoms): 68 s on 4 vCPUs (AMD EPYC).", "HSE06 single point with band energies, 4 runs (8 atoms, bands at 5 k-points): from 21 s (96 k-points) to 38 s (108 k-points) on 16 vCPUs (AMD EPYC), summing to 1.9 min.", "icet and the learned potential PET-MAD, search for a special quasirandom structure, and its relaxation to start DFT from (96 atoms): 46 s on 4 vCPUs (Intel Xeon).", "r²SCAN+rVV10+SOC single point with band energies, 2 runs (8 atoms, 12 k-points, bands at 5 k-points): 12 to 15 s each on 4 vCPUs (AMD EPYC).", "HSE06 single point with unfolded bands (96 atoms, 1 k-point, bands at 5 k-points): 38 min on 32 vCPUs (AMD EPYC).", "Together these used 23 vCPU-hours.", "Its runs, timed or not, include those on its pure end members."]}}